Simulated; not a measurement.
{"material": "amorphous Bi₆₃Pb₃₇ oxide", "nominal_atomic_percent": {"Bi": 27.21, "O": 56.8, "Pb": 15.98}, "how_its_cells_were_made": "The learned potential PET-MAD-S 1.6 cooled 6 melts of about 100 atoms (starting temperature 3700 to 4500 K) at 81 to 98 K/ps, with its pressure corrected to DFT's, to 45% of their starting temperature, and then to 300 K in a few ps. VASP, in r²SCAN+rVV10 without spin, then relaxed each glass's atoms and volume at 0 K. Springs kept the hot anions from pairing. So fast a quench leaves more disorder than a real glass has, and the composition may really crystallise or unmix.", "cell": "Number 3 of 6. One cell's values scatter about the glass's.", "atoms_in_the_cell": {"Bi": 28, "O": 58, "Pb": 16}, "structure": {"method": "A learned potential's quench, last relaxed in r²SCAN+rVV10 by our DFT code.", "cubic_cell_side_angstrom": 12.653, "positions_angstrom": {"Bi": [[9.02, 6.47, 8.61], [12.39, 1.71, 9.52], [4.53, 11.79, 5.76], [2.22, 10.93, 2.41], [4.61, 8.48, 0.25], [5.16, 8.74, 3.76], [11.78, 5.11, 10.18], [11.23, 6.99, 1.12], [6.16, 6.52, 10.82], [5.84, 11.41, 1.02], [0.61, 4.8, 6.71], [2.83, 0.05, 11.83], [12.24, 1.07, 1.07], [7.73, 6.99, 2.08], [12.53, 8.72, 4.63], [1.59, 8.67, 11.08], [2.1, 11.32, 8.09], [3.58, 2.37, 5.61], [6.89, 3.79, 4.37], [12.23, 7.99, 8.02], [4.18, 5.19, 2.74], [7.91, 1.29, 1.14], [7.08, 3.31, 9.57], [0.85, 0.53, 4.86], [10.76, 11.88, 6.67], [9.65, 8.74, 11.27], [5.79, 11.89, 9.8], [7.28, 0.74, 7.08]], "O": [[10.58, 1.4, 8.58], [5.6, 8.54, 10.72], [12.11, 6.83, 3.8], [2.38, 3.78, 2.12], [11.77, 2.94, 11.04], [4.89, 3.36, 3.87], [3.11, 7.36, 11.85], [0.43, 11.73, 1.15], [10.04, 10.74, 4.93], [5.06, 12.36, 11.83], [6.34, 5.71, 3.6], [1.3, 2.49, 5.47], [5.66, 1.33, 5.93], [10.65, 8.11, 6.5], [7.83, 2.85, 7.68], [12.29, 3.51, 1.22], [7.12, 5.37, 8.68], [6.2, 0.53, 2.19], [2.7, 9.48, 9.42], [11.82, 5.93, 7.95], [5.86, 11.57, 7.42], [8.18, 7.14, 10.47], [3.77, 12.2, 9.4], [11.6, 8.94, 12.18], [0.02, 1.51, 3.09], [0.02, 3.47, 8.42], [9.8, 4.61, 9.36], [10.86, 5.64, 12.14], [12.58, 9.18, 2.46], [3.21, 10.27, 6.71], [1.06, 7.07, 9.82], [7.83, 11.91, 0.45], [9.12, 7.68, 3.82], [2.97, 0.34, 6.63], [6.06, 1.25, 9.23], [5.09, 3.78, 9.06], [2.43, 9.43, 0.99], [6.77, 8.87, 2.46], [2.47, 5.11, 7.54], [6.08, 6.9, 0.32], [9.33, 7.89, 0.58], [8.57, 0.81, 5.22], [7.82, 3.01, 2.72], [4.44, 10.53, 3.08], [2.01, 8.55, 4.09], [1.47, 1.51, 0.34], [10.05, 5.49, 2.19], [4.15, 7.57, 2.33], [4.45, 6.65, 8.89], [3.28, 1.04, 4.01], [0.09, 11.29, 6.75], [0.81, 7.25, 6.34], [2.96, 5.62, 4.35], [9.44, 0.58, 2.48], [11.42, 0.83, 5.52], [3.33, 1.99, 11.21], [3.45, 12.28, 1.24], [10.66, 7.51, 9.79]], "Pb": [[2.94, 7.33, 5.81], [1.61, 3.67, 12.63], [10.27, 5.89, 4.42], [4.09, 1.77, 2.07], [10.2, 3.86, 0.58], [11.26, 10.43, 1.29], [4.7, 8.86, 8.6], [1.71, 7.55, 2.11], [10.03, 2.08, 4.07], [8.3, 11.76, 3.77], [2.73, 5.51, 9.77], [0.55, 3.88, 3.33], [5.22, 5.22, 7.38], [8.83, 8.91, 5.63], [3.68, 1.98, 9.04], [10.11, 3.22, 7.44]]}}, "density": {"method": "The volume that VASP's r²SCAN+rVV10 gave after the learned potential's quench.", "known_error": "It was 4% from the measured density (root mean square) in 45 oxide glasses and dense films.", "g_per_cm3": 8.27}, "thermal_conductivity": {"method": "Calculated by the harmonic theory of Allen and Feldman, in r²SCAN+rVV10 without spin, by our plane-wave PAW DFT code. That relaxed the cell's atoms again at its volume, to 0.003 eV/Å, and found its force constants by perturbation theory, at 500 eV and Γ. They were interpolated to 4×4×4 wavevectors, with the long-ranged forces of the Born charges. A mode's diffusivity sums its couplings to the others by the heat flux, and we gave that sum's delta function a Gaussian's standard deviation of 0.62 meV, which is four spacings of the lower half of the modes. The modes have Bose–Einstein statistics, and the structure is frozen at every temperature. Anharmonicity, the long free paths of sound waves, any electrons' heat and a film's interfaces are left out.", "known_error": "It usually reads low, and it failed its check on films. For about 55 bulk oxide glasses at room temperature, it gave a median 0.8 of the measured value, and 0.65 to 1.1 for eight in ten. About a quarter of those were measured as diffusivities, which we multiplied by our own heat capacities. For 19 oxide and nitride films the median was 0.8 too, but that range was 0.5 to 1.6, and it predicted the changes between one laboratory's films no better than assuming none. In–Zn and In–Ga–Zn oxides read 0.45 to 0.75, and no oxide of Hf or Zr could be checked. Other temperatures are nearly unchecked, and the cold values can be much lower still, as Si₃N₄'s was at 100 K.", "cautions": ["Some of these results are doubtful; see the notes after them."], "at_300_k_w_per_m_k": 0.392, "along_x_y_and_z_at_300_k_w_per_m_k": [0.399, 0.373, 0.404], "by_temperature_w_per_m_k": {"100 K": 0.238, "150 K": 0.299, "200 K": 0.343, "250 K": 0.372, "300 K": 0.392, "400 K": 0.416, "500 K": 0.428, "600 K": 0.435}, "notes_on_the_results": {"cautions": ["In this cell, some interpolated modes away from Γ are imaginary, and are left out."]}}, "dielectric_response": {"method": "Perturbation theory in r²SCAN+rVV10 by our DFT code, on a shifted 2×2×2 mesh, with the ions' part from the harmonic modes at Γ. One soft mode can dominate that part in a cell.", "known_error": "These weren't themselves checked against measurements. In 356 oxide cells both constants were a median 2% above those of a method in VASP, whose static constant erred by about 25% against measured oxides. That one was 1.6 to 1.8 times too high for five of nine films with much La or Zr, and only 0.4 to 0.6 of the four highest measured constants, those of Nb₂O₅, SrTa₂O₆, LaLuO₃ and a bismuth borate.", "electronic_dielectric_constant": 5.18, "static_dielectric_constant": 30.5, "mean_born_charges_e": {"Bi": 3.73, "O": -2.56, "Pb": 2.77}}, "run_times": ["r²SCAN+rVV10 relaxation, perturbation theory with a field and Allen–Feldman sums in our DFT code (102 atoms): 2,264 s on 16 vCPUs (AMD EPYC)."]}